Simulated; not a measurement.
{"material": "amorphous Ge₃₃Se₃₆Te₃₁", "family": "selector and phase-change alloys", "design": {"base": "Ge", "second": "Te", "second_percent": 31, "third": "Se", "third_percent": 36, "fourth": null, "fourth_percent": 0}, "nominal_atomic_percent": {"Ge": 33.0, "Se": 36.0, "Te": 31.0}, "method": "One cell of this glass, which learned potentials quenched from the melt and DFT then relaxed. One cell's values scatter about the glass's. The melts were cooled under a load, which was chosen to bring six trial glasses near their measured densities. So fast a quench leaves more disorder than a real glass has, and the composition may really crystallise or unmix. VASP then calculated the cells in r²SCAN+rVV10 at one k-point, without spin. A cell counts as relaxed if no force is over 0.15 eV/Å. A learned potential proposes how the ions follow a strain or a field, and directions in which it slides are pinned. That can leave one cell's modulus a fifth too high. The moduli are Voigt's averages, an upper bound. Neighbours are counted within 0.4 Å of the sum of their covalent radii but not across four-membered rings, and their means are over the atoms. The mean bond length averages each kind of bond's median. The formation energy is from the elements' crystals and molecules, whose runs had their own cutoff and k-meshes, with no correction. The electrons' responses are plain r²SCAN's. The spectrum is of independent electrons on a finer mesh, with the empty bands raised by HSE06's shift. Tauc's line is fitted where α is 100,000 to 400,000 per cm. The index is at 1550 nm, from that spectrum alone. The index leaves out the defects' absorption, below the Tauc gap or under 0.25 eV in r²SCAN. A nearly gapless cell's index can be a fifth from the others'.", "check_against_measurements": {"summary": "Against measurements on chalcogenide films and glasses, this method's mean error, and its root-mean-square error in a change, were: density 3% low and 4% (32 cases, and 1 with no value); Young's modulus 14% low and 20% (32 cases); index 7% high and 11% (18 cases); dielectric constant κ 4% high and 24% (8 cases, and 2 with no value); Tauc gap 22% low and 29% (27 cases). Over amorphous materials of all sorts, they were 1% high and 2% for 50 bond lengths, and 1% high and 13% for 53 coordination numbers. Between like materials the Tauc gap did no better than predicting no change. There were too few cases to judge dielectric constant κ. No formation energy or thermal conductivity was compared.", "properties": {"density": {"bar": "met", "least_change_taken_as_resolved": "10%"}, "Young's modulus": {"bar": "missed, with an error in a change of 20%, against a bar of 13% and 44% for predicting no change", "least_change_taken_as_resolved": "22%"}, "refractive index": {"bar": "missed, with an error in a change of 11%, against a bar of 3.5% and 22% for predicting no change", "least_change_taken_as_resolved": "13%"}, "mean bond length": {"bar": "missed, with an error in a change of 2.7% among films, against a bar of 2% and 22% for predicting no change", "least_change_taken_as_resolved": "4%"}, "mean coordination number": {"bar": "missed, with an error in a change of 13% (15% among films), against a bar of 10% and 69% for predicting no change", "least_change_taken_as_resolved": "17%"}}, "failed": {"Tauc gap, between like materials": "an error in a change of 29%, against a bar of 9% and 24% for predicting no change"}}, "atoms_in_the_cell": {"Ge": 33, "Se": 36, "Te": 31}, "density_g_per_cm3": 4.823, "youngs_modulus_gpa": 20.338, "mean_coordination": 2.68, "mean_bond_length_angstrom": 2.518, "formation_energy_ev_per_atom": -0.077, "bulk_modulus_gpa": 17.143, "shear_modulus_gpa": 7.809, "failures": [], "structure_from_the_learned_potential": {"cubic_cell_side_angstrom": 14.615, "positions_angstrom": {"Ge": [[14.076, 10.807, 0.176], [13.464, 2.051, 0.02], [4.188, 4.054, 10.424], [4.512, 6.781, 6.185], [6.771, 1.276, 2.364], [1.631, 12.056, 2.568], [3.365, 11.697, 11.385], [12.527, 6.022, 8.186], [7.021, 2.159, 9.401], [9.685, 4.499, 8.648], [4.335, 13.956, 14.318], [1.03, 13.592, 9.835], [8.785, 11.622, 3.589], [12.792, 0.979, 3.769], [8.999, 14.096, 11.012], [2.727, 10.219, 14.416], [10.71, 2.125, 13.146], [3.506, 3.263, 1.699], [2.421, 3.214, 12.881], [13.775, 0.412, 6.736], [13.636, 1.29, 11.013], [0.886, 6.67, 5.734], [6.313, 9.921, 12.886], [12.958, 9.224, 5.317], [3.6, 0.627, 4.298], [8.889, 5.366, 13.981], [7.256, 7.723, 0.841], [11.767, 12.035, 6.049], [3.211, 4.265, 3.908], [9.456, 10.956, 11.239], [10.597, 14.416, 3.146], [11.946, 7.57, 12.631], [6.037, 9.307, 4.112]], "Se": [[9.531, 12.469, 9.353], [3.022, 14.075, 10.998], [6.801, 0.401, 10.989], [11.983, 3.896, 9.166], [7.951, 9.868, 0.02], [12.77, 7.289, 0.241], [9.088, 12.666, 12.903], [8.603, 2.961, 13.844], [5.32, 8.17, 2.132], [14.417, 12.981, 1.224], [13.664, 13.444, 11.105], [6.668, 6.265, 13.658], [9.981, 12.559, 1.741], [5.536, 12.165, 12.447], [2.201, 4.597, 0.196], [12.75, 13.206, 7.857], [13.386, 5.538, 5.968], [8.118, 4.054, 10.375], [5.938, 0.965, 4.578], [4.857, 2.735, 8.565], [11.709, 0.408, 14.502], [14.611, 14.301, 4.616], [3.792, 11.909, 1.132], [1.812, 4.208, 10.807], [9.572, 9.414, 3.773], [10.656, 1.24, 10.903], [13.029, 11.311, 4.177], [9.754, 13.235, 5.288], [1.21, 10.983, 12.78], [2.527, 6.016, 7.306], [4.738, 2.885, 12.45], [10.093, 6.172, 12.075], [4.041, 9.028, 5.378], [6.433, 11.676, 3.75], [12.469, 3.717, 13.227], [0.613, 9.004, 6.025]], "Te": [[0.836, 1.282, 8.565], [10.087, 7.012, 8.16], [2.736, 0.764, 1.812], [6.358, 6.587, 8.029], [4.201, 8.419, 13.249], [7.56, 9.233, 10.722], [11.405, 9.844, 7.351], [6.026, 3.516, 1.253], [14.291, 7.594, 9.264], [9.205, 1.974, 3.0], [5.544, 5.174, 4.461], [8.389, 1.146, 7.474], [4.768, 6.634, 10.232], [1.471, 6.069, 3.31], [9.235, 6.317, 1.766], [3.839, 11.016, 8.68], [2.374, 2.52, 5.613], [11.94, 9.368, 1.497], [7.994, 8.44, 5.575], [12.417, 7.379, 3.601], [4.967, 13.161, 7.373], [0.947, 1.048, 13.284], [11.978, 2.086, 5.975], [6.84, 14.024, 0.63], [14.237, 6.64, 11.783], [1.11, 11.462, 8.356], [11.855, 10.059, 11.84], [1.235, 9.402, 1.783], [8.742, 3.65, 6.405], [13.681, 3.001, 2.411], [3.131, 12.819, 5.15]]}}, "structure_relaxed_by_dft": {"cubic_cell_side_angstrom": 14.683, "positions_angstrom": {"Ge": [[13.986, 11.025, 0.276], [13.616, 1.982, 0.048], [4.174, 4.004, 10.502], [4.47, 6.926, 6.274], [6.842, 1.306, 2.333], [1.724, 12.305, 2.476], [3.396, 11.587, 11.372], [12.567, 6.193, 8.281], [7.127, 2.261, 9.458], [9.687, 4.731, 8.697], [4.417, 14.001, 14.232], [0.956, 13.614, 9.948], [8.874, 11.583, 3.569], [12.796, 0.738, 3.809], [9.119, 14.207, 11.08], [2.626, 10.246, 14.492], [10.868, 2.223, 13.191], [3.588, 3.301, 1.752], [2.442, 3.088, 12.984], [13.642, 0.358, 6.928], [13.651, 1.203, 11.193], [0.912, 6.736, 5.751], [6.345, 10.069, 12.957], [12.95, 9.143, 5.186], [3.679, 0.558, 4.237], [9.061, 5.511, 13.926], [7.325, 7.88, 0.766], [12.151, 12.235, 5.925], [3.2, 4.237, 4.019], [9.609, 11.034, 11.36], [10.545, 14.415, 3.241], [12.24, 7.742, 12.779], [6.118, 9.217, 4.144]], "Se": [[9.443, 12.499, 9.45], [3.002, 14.02, 11.03], [6.955, 0.522, 11.101], [11.985, 4.062, 9.201], [7.876, 10.127, 0.125], [13.198, 7.518, 0.222], [9.279, 12.784, 12.984], [8.77, 3.105, 13.892], [5.413, 8.112, 2.113], [14.551, 13.28, 1.27], [13.71, 13.432, 11.31], [6.835, 6.386, 13.629], [10.006, 12.659, 1.734], [5.643, 12.276, 12.353], [2.228, 4.542, 0.201], [12.444, 13.399, 8.075], [13.514, 5.548, 6.104], [8.142, 4.212, 10.415], [6.012, 0.941, 4.549], [4.937, 2.731, 8.63], [11.843, 0.392, 14.425], [14.519, 14.115, 4.855], [3.839, 11.971, 1.007], [1.775, 3.955, 10.88], [9.56, 9.365, 3.713], [10.756, 1.338, 10.907], [12.913, 10.816, 3.475], [9.744, 13.209, 5.24], [0.96, 11.014, 13.031], [2.487, 6.192, 7.424], [4.745, 2.778, 12.519], [10.499, 6.176, 12.156], [3.953, 9.02, 5.146], [6.514, 11.598, 3.827], [12.649, 3.775, 13.44], [0.556, 9.072, 5.888]], "Te": [[0.642, 1.291, 8.712], [10.154, 7.25, 8.234], [2.867, 0.784, 1.731], [6.205, 7.393, 8.125], [4.193, 8.566, 13.184], [7.83, 9.154, 11.024], [11.651, 9.974, 7.261], [6.125, 3.607, 1.309], [14.399, 7.715, 9.315], [9.299, 1.986, 2.944], [5.511, 5.212, 4.644], [8.53, 1.321, 7.513], [4.526, 6.542, 10.425], [1.347, 5.917, 3.348], [9.406, 6.529, 1.631], [3.719, 11.048, 8.5], [2.366, 2.363, 5.607], [11.615, 9.056, 1.863], [7.79, 8.003, 5.718], [12.336, 7.001, 3.855], [4.841, 13.249, 7.348], [1.021, 0.911, 13.433], [12.021, 2.099, 5.907], [6.904, 14.15, 0.566], [14.391, 6.666, 11.791], [0.963, 11.549, 8.391], [12.054, 10.141, 11.692], [1.167, 9.661, 1.925], [8.727, 3.845, 6.475], [13.778, 2.75, 2.507], [3.174, 12.798, 5.003]]}}, "run_times": ["melt and quench on a learned NEP in LAMMPS, and an anneal on PET-MAD-S 1.6, 6 runs (100 atoms): 972 to 1,108 s each on 4 vCPUs (AMD EPYC, Intel Xeon).", "r²SCAN+rVV10 relaxation in VASP, 6 runs (100 atoms): 653 to 1,612 s each on 16 vCPUs (AMD EPYC, Intel Xeon).", "r²SCAN response to a field in VASP, with no result: 7,914 s on 16 vCPUs (AMD EPYC).", "r²SCAN+rVV10 elastic constants in VASP, 6 runs (100 atoms): 889 to 1,703 s each on 16 vCPUs (AMD EPYC).", "HSE06 levels in VASP, 4 runs (100 atoms): 177 to 363 s each on 16 vCPUs (AMD EPYC, Intel Xeon).", "r²SCAN optical spectrum in VASP, 4 runs (100 atoms): 346 to 1,054 s each on 16 vCPUs (AMD EPYC, Intel Xeon).", "r²SCAN response to a field in VASP, 3 runs (100 atoms): 2,508 to 4,986 s each on 16 vCPUs (AMD EPYC).", "r²SCAN+rVV10 force constants in VASP, 3 runs (100 atoms): 686 to 1,226 s each on 16 vCPUs (AMD EPYC, Intel Xeon)."]}